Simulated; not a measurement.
{"formula": "TiS5", "space_group": "Cmcm", "property": "orbital make-up of the electronic states", "method": {"name": "r²SCAN+rVV10, with Löwdin's projections of the states", "program": "our DFT code", "known_error": "In our tests on 61 crystals, our DFT code and VASP agreed within 0.05 eV on a centre and 1 point on a share nine times in ten, but another choice of orbitals often changes a share by 10 to 60% of itself, and typically moves a centre by 0.1 eV, or by 0.3 for an early metal's d and 0.7 for a metal's p."}, "notes": ["Our DFT code projects the states on free atoms' orbitals, made orthogonal by Löwdin's method, and our own script averages over energy, so counts and shares are approximate.", "A shell's centre is the mean energy of the middle 80% of its filled states, over all its element's atoms, and its marks are the means around their 10% and 90% points. Its count includes its share of the bonds, so a formally empty shell has one too.", "Energies are from the Fermi level, and states are counted down to −17 eV. A shell may have gaps between its marks, so its centre is a mean and needn't be a level. Weight in a distant band can pull a mark far out, and the centre too.", "Densities of states are of both spins, and are converged to about 5%, except beside narrow peaks and in dips. Those at the Fermi level are averaged over about 0.1 eV, so beside a steep edge they take in its tail.", "The rest of the states lies in shells that aren't named, such as most elements' outer s, or in no orbital, as between the atoms. Most metals' empty p shells aren't projected on, so their neighbours' counts and shares take in part of that weight."], "caution": "The crystal's structure or ground state is in some doubt; see the notes after the results.", "values": {"filled_shells": {"Ti 3d": {"electrons_per_atom": 2.8, "centre_eV": -3.31, "lower_mark_eV": -9.2, "upper_mark_eV": -1.4}, "S 3p": {"electrons_per_atom": 4.2, "centre_eV": -4.08, "lower_mark_eV": -7.9, "upper_mark_eV": -1.6}}, "states_at_the_fermi_level_per_eV_per_atom": 0.005, "mean_states_per_eV_per_atom_in_ranges_from_the_fermi_level": {"−1.5 to 0 eV": 0.23, "−0.3 to 0 eV": 0.014, "0 to 0.3 eV": 0.024, "0 to 1.5 eV": 0.32}, "shares_at_the_fermi_level_percent": {"S 3p": 76, "Ti 3d": 9, "the rest": 16}, "states_at_the_fermi_level_per_eV_per_atom_of_its_element": {"Ti 3d": 0.002, "S 3p": 0.004}}, "structure": {"cell": {"a": 3.345, "b": 12.825, "c": 11.354}, "sites": [["Ti", "4c", 0, 0.1802, 0.25], ["S", "4c", 0, 0.8197, 0.25], ["S", "8f", 0, 0.2794, 0.0581], ["S", "8f", 0, 0.436, 0.6595]], "relaxed_in": "r²SCAN+rVV10", "starting_structure": "a calculated one from the Open Quantum Materials Database"}, "ground_state": {"method": "r²SCAN+rVV10", "program": "our DFT code", "energy_above_hull_meV_per_atom": 103, "magnetic_order": "none"}, "notes_on_the_results": {"notes": ["Within 1.5 eV of the Fermi level the density of states, per eV and atom and averaged over about 0.1 eV, is highest (0.74) at the lower end of that range. Within 1.5 eV of the Fermi level it is lowest (0.003) at −0.05 eV.", "The remaining notes are on the crystal's structure and ground state.", "The ground state's bands, in r²SCAN+rVV10, touch or overlap only slightly, and that functional can close a real gap."]}, "run_times": {"this_property": ["Our DFT code, r²SCAN+rVV10 single point with density of states (12 atoms, 243 k-points, 2,400-point k-mesh for the density of states): 31 s on 16 vCPUs (AMD EPYC)."]}}